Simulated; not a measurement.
{"formula": "In3(PO4)2", "space_group": "I-43d", "property": "refractive index and optical absorption", "method": {"name": "r²SCAN by independent particles, moved to HSE06's gap, without excitons, local fields, phonons or spin–orbit coupling", "program": "dft", "known_error": "In our tests on 54 crystals with direct gaps over 1.2 eV, it missed the refractive index measured below the gap by 3% on average, while Abbe numbers were about a quarter too high, and absorption near the edge was often only half the measured."}, "notes": ["The remaining notes are on the crystal's structure and ground state.", "The gap in r²SCAN is typically 20 to 30% too narrow, by our tests."], "values": {"refractive_index_at_long_wavelengths": 1.9, "electronic_permittivity": 3.6, "refractive_index_at_589_nm": 1.95, "abbe_number": 25, "onset_of_direct_absorption_at_1_per_μm_eV": 4.48, "onset_above_band_gap_eV": 0.0, "onset_of_direct_absorption_at_10_per_μm_eV": 4.56, "direct_absorption_at_589_nm_per_μm": 0, "efficiency_of_an_ideal_solar_cell_0.5_μm_thick_by_direct_absorption_percent": 0.0}, "structure": {"cell": {"a": 11.165}, "sites": [["In", "24d", 0.2558, 0, 0.25], ["P", "16c", 0.0452, 0.0452, 0.0452], ["O", "16c", 0.214, 0.214, 0.214], ["O", "48e", 0.0376, 0.3812, 0.1263]], "relaxed_in": "r²SCAN", "starting_structure": "a measured one from the Crystallography Open Database"}, "ground_state": {"method": "r²SCAN", "program": "dft", "energy_above_hull_meV_per_atom": 0, "magnetic_order": "none"}, "notes_on_the_results": {"notes": ["Every transition is moved up by 0.72 eV, which makes the least direct gap 4.48 eV, as in HSE06. That is also its band gap.", "The transition across r²SCAN's least direct gap, at Γ, is allowed: its Kane energy 2|p|²/m is 2.43 eV, as a mean over polarisations. Several states lie at each end, and the Kane energy is summed over those at one end.", "Up to 11 eV, the mean ε₂, smoothed, has 5 peaks, of which the lowest in energy and the most prominent are 3.6 at 5.2 eV, 4.1 at 6.9 eV, 4.6 at 7.7 eV and 3.7 at 9.2 eV.", "The onsets share the error of HSE06's gap. In our tests on crystals other than halides to which it gave 4 to 6 eV, HSE06 missed 14 measured band gaps by 0.4 eV on average, nearly always too narrow, and 28 edges of absorption by as much, either way."]}, "run_times": {"this_property": ["HSE06 single point with band energies (52 atoms, 2×2×2 k-mesh, bands at 1 k-point): 72 s on 16 vCPUs (AMD EPYC).", "r²SCAN single point with independent-particle optics (52 atoms, 3×3×3 k-mesh, 151 empty bands): 4.1 min on 16 vCPUs (AMD EPYC).", "r²SCAN single point with independent-particle optics (52 atoms, 3×3×3 k-mesh, 1 k-point for the optics, 88 empty bands): 67 s on 4 vCPUs (AMD EPYC).", "Together these used 89 vCPU-minutes."]}}